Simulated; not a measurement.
{"formula": "Yb2Ni12P7", "space_group": "P-6", "property": "relaxed structure and ground state", "method": {"name": "rVV10", "program": "VASP 6.6.1", "in_general": "The crystal is relaxed with density functional theory in VASP, a plane-wave PAW code, using rVV10, a nonlocal van der Waals functional, with spin. DFT starts from a learned potential's guess (PET-MAD or PET-OMat) where that lies near the starting structure, and from the starting structure too where the guess goes far. A few collinear magnetic orders are tried wherever a moment survives, and the relaxation keeps the starting symmetry unless such an order lowers it. All this is at 0 K, for perfectly ordered crystals, without zero-point energy, spin–orbit coupling or a Hubbard U. VASP gives the energies, forces and stresses, and our own optimiser moves the atoms and the cell, with the stress corrected for the finite cutoff."}, "notes": ["Yb's 4f electrons are in the valence. Functionals often place such levels poorly, and we haven't tested rVV10 on them."], "structure": {"cell": {"a": 9.13, "c": 3.699}, "sites": [["Yb", "1a", 0, 0, 0], ["Yb", "1d", "1/3", "2/3", 0.5], ["Ni", "3j", 0.0982, 0.3928, 0], ["Ni", "3j", 0.3919, 0.2141, 0], ["Ni", "3k", 0.0488, 0.7632, 0.5], ["Ni", "3k", 0.544, 0.1211, 0.5], ["P", "1e", "2/3", "1/3", 0], ["P", "3j", 0.0783, 0.6296, 0], ["P", "3k", 0.26, 0.0396, 0.5]], "relaxed_in": "rVV10", "starting_structure": "a calculated one from the Materials Project", "before_relaxation": {"space_group": "P-6", "cell": {"a": 9.016, "c": 3.658}, "sites": [["Yb", "1a", 0, 0, 0], ["Yb", "1d", "1/3", "2/3", 0.5], ["Ni", "3j", 0.1019, 0.394, 0], ["Ni", "3j", 0.3903, 0.2104, 0], ["Ni", "3k", 0.0469, 0.764, 0.5], ["Ni", "3k", 0.5464, 0.1195, 0.5], ["P", "1e", "2/3", "1/3", 0], ["P", "3j", 0.0746, 0.6274, 0], ["P", "3k", 0.2617, 0.0375, 0.5]]}}, "values": {"volume_Å3_per_atom": 12.71, "density_g_per_cm3": 7.88, "formation_energy_eV_per_atom": -0.64, "band_gap_eV": 0.0, "magnetic_order": "none"}, "notes_on_the_results": {"notes": ["Relaxed Yb₂Ni₁₂P₇: space group P-6, 21 atoms in the primitive cell, 12.71 Å³ per atom, 7.88 g/cm³", "Neighbours: Yb1 has 6 P at 2.89 Å and 12 Ni (6 at 3.04, 3 at 3.10 and 3 at 3.23 Å) [YbP₆ trigonal prism; 3 more P at 3.79 Å]. Yb2 has 6 P at 2.86 Å and 9 Ni (6 at 2.99 and 3 at 3.13 Å) [YbP₆ trigonal prism; 3 more P at 3.78 Å]. Ni1 and Ni3 have 4 P at 2.26 to 2.36 Å, 5 Ni at 2.53 to 2.84 Å and 3 Yb at 2.99 to 3.23 Å [NiP₄ tetrahedron, angles 104 to 113°]. Ni2 has 4 P (1 at 2.18, 1 at 2.25 and 2 at 2.34 Å), 7 Ni at 2.53 to 2.72 Å and 1 Yb at 3.10 Å [NiP₄ tetrahedron, angles 99 to 114°]. Ni4 has 5 P (1 at 2.31, 2 at 2.50 and 2 at 2.62 Å) and 9 Ni at 2.69 to 2.92 Å. P1 has 9 Ni (3 at 2.18 and 6 at 2.50 Å) [PNi₉ tricapped trigonal prism]. P2 has 7 Ni (5 at 2.25 to 2.30 and 2 at 2.62 Å) and 2 Yb at 2.86 Å. P3 has 7 Ni at 2.29 to 2.36 Å and 2 Yb at 2.89 Å. The shortest Yb–Yb distance is 3.70 Å.", "Formation energy: −0.640 eV per atom, from fcc Yb (space group Fm-3m), ferromagnetic fcc Ni (space group Fm-3m) and black P (space group Cmce; measured enthalpies usually start from red P or else from white P, which lies higher).", "Magnetism: no moments. No lower state came from starting with parallel or opposed spins.", "Band gap (rVV10): none, so it is a metal. The density of states at the Fermi level, averaged over about 0.1 eV, is 0.85 per eV per atom."]}, "run_times": {"this_calculation": ["VASP, rVV10 single point, 14 runs: from 4.8 min (21 atoms, 144 k-points, light settings) to 5.1 h (42 atoms, 80 k-points, spin-polarised, light settings) on 32 vCPUs, summing to 13 h.", "The learned potential PET-OMat, finite-difference Hessian to precondition DFT's relaxation (21 atoms): 11 s on 4 vCPUs (AMD EPYC).", "VASP, rVV10 relaxation, with its SCF unconverged (21 atoms, 128 k-points): 70 min on 32 vCPUs (AMD EPYC).", "VASP, check of an input that wasn't run, unfinished: 2 s on 32 vCPUs (AMD EPYC).", "VASP, rVV10 relaxation (21 atoms, 128 k-points, 6 steps): 61 min on 32 vCPUs (AMD EPYC).", "VASP, rVV10 single point with band energies (21 atoms, 275 k-points, bands at 64 k-points): 21 min on 32 vCPUs (Intel Xeon).", "Together these used 485 vCPU-hours."]}}